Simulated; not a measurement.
{"formula": "Hg2MnCl6", "space_group": "C2/m", "property": "magnetocrystalline anisotropy and orbital moments", "method": {"name": "r²SCAN with spin–orbit coupling, in the projected form, by second variation", "program": "dft", "known_error": "On insulators with first-row d³ or high-spin d⁵ ions in our tests, it missed the measured anisotropy by up to 0.35 meV per magnetic atom. On eight of those in the DFT code, second variation missed by up to 0.13 meV, which was half of that crystal's measured value, and gave the wrong sign for one with a tiny anisotropy. r²SCAN has no unique form for spins that can tilt. On 60 random magnets with small cells, in the DFT code but with older PAW data and coarser k-meshes, the spin–orbit part in its multicollinear form, which we trust less, differed from the projected form's by a median of 21%, and had the other sign for 6. In the projected form, second variation came within 10% of self-consistent runs for 56 of the 58 of those that had both."}, "notes": ["These values belong to the calculated collinear order, which may well not be the real one, and another order would have others.", "With so heavy an element, second variation can be a third off a self-consistent result.", "The anisotropy is for 0 K, and includes the dipolar energy. We haven't tested the orbital moments against measurements.", "An element's sites are numbered as they come in the structure.", "The remaining notes are on the crystal's structure and ground state.", "In our tests on five chlorides and bromides, the gap in r²SCAN with a U was up to 1.5 eV too narrow.", "r²SCAN+U+rVV10 can choose the wrong magnetic order, or give one to a crystal that really has none."], "caution": "Some of these results are doubtful; see the notes after them.", "values": {"anisotropy_constant_MJ_per_m3": 0.013, "anisotropy_energy_meV_per_magnetic_atom": 0.017, "easy_axis": "b", "hard_axis": "[1 0 −0.19]", "direction_is_clear_of_the_known_error": false, "orbital_moments_μB": {"spins along b": {"Mn": 0.004}, "spins along [0.21 0 1]": {"Mn": 0.005}}}, "structure": {"cell": {"a": 13.329, "b": 3.806, "c": 8.903, "beta": 101.25}, "sites": [["Hg", "4i", 0.3292, 0, 0.6755], ["Mn", "2a", 0, 0, 0], ["Cl", "4i", 0.0271, 0, 0.2918], ["Cl", "4i", 0.3112, 0, 0.3635], ["Cl", "4i", 0.3689, 0, 0.9846]], "relaxed_in": "r²SCAN+U+rVV10 (U = 1.7 eV on Mn)", "starting_structure": "a calculated one from the Alexandria database"}, "ground_state": {"method": "r²SCAN+U+rVV10", "program": "dft", "energy_above_hull_meV_per_atom": 26, "magnetic_order": "antiferromagnetic", "kind_of_order_is_decided_in_this_method": false}, "notes_on_the_results": {"notes": ["In the calculated order, spins are parallel out to 3.81 Å, and opposed in all of the Mn–Mn pairs at 6.93 Å and in none at 7.61 Å. The real crystal's pattern can be another.", "Spin–orbit coupling is added to the collinear state by second variation. In r²SCAN the spin moments within atomic spheres are Mn ±4.47, Cl3 ±0.06 μB. This calculation leaves out the U, so its moments and gap differ from the ground state's. Without spin–orbit coupling, and on a rough k-mesh, the gap is about 1.9 eV.", "The easiest direction comes out as b. Spins along [0.21 0 1] cost 0.0174 meV per magnetic atom more, and along [1 0 −0.19], the hardest, 0.0926. The barrier between the first two is K = 0.0126 MJ/m³. K is less than semilocal functionals usually miss by in an insulator, so which direction is easier isn't settled.", "In meV per magnetic atom, the energy along [0.21 0 1] less that along b is made of −0.056 from spin–orbit coupling in second variation and +0.073 from the dipolar fields between the atoms (without a sample's shape). Half the change in each element's spin–orbit energy is Hg −0.013, Mn −0.028, Cl −0.014. That splits what two elements cause together equally between them, and would add up to the first part if second order were exact.", "Orbital moments are means over a site's atoms, projected on orthogonalised (Löwdin) atomic orbitals, in second variation, and positive where parallel to the atom's spin.", "The dipolar part is summed over the spin density of the run without spin–orbit coupling. It leaves out each atom's field on itself, taking an atom to be all the points that lie nearest to it.", "In its projected form, r²SCAN sees the spin density only along the direction that is being tested, so a tilt of the spins away from that direction has no exchange field.", "The finest k-mesh has 192 points, with a smearing of 0.05 eV. The directions are compared by their free energies at that smearing. The PAW data and the cutoff, of 528 eV, are the defaults of the DFT code.", "The remaining notes are on the crystal's structure and ground state.", "The magnetic order is undecided, since the lowest states are too close to rank with confidence.", "The gap depends on the order: in r²SCAN+U+rVV10 and on the same k-points, another state, with a net moment of 5.0 μB per formula unit, has a gap that is 0.08 eV narrower."]}, "run_times": {"this_property": ["r²SCAN single point (18 atoms, 24 k-points, spin-polarised): 19 s on 4 vCPUs (Intel Xeon).", "NumPy and SciPy, dipolar sum over the spin density: 16 s on 4 vCPUs (Intel Xeon).", "r²SCAN single point with force-theorem magnetic anisotropy, continued from the converged state, 2 runs (18 atoms, 24 k-points, spin-polarised): 86 s and 3.8 min (192-point k-mesh for the non-self-consistent bands) on 4 vCPUs (Intel Xeon).", "Together these used 23 vCPU-minutes."]}}